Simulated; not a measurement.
{"formula": "Cs3NaBe2H8", "space_group": "P-3m1", "property": "Bader charges", "method": {"name": "r²SCAN, with Bader's analysis of the density", "program": "our DFT code", "known_error": "In our tests on over 100 crystals, our DFT code's and VASP's mean charges of an element differed by 0.01 e in the median, and by about 0.3 e at most, in perchlorates, where our DFT code's match a calculation with all the electrons."}, "notes": ["Sites are numbered by element in the order of the structure's list, and are given only where an element's atoms differ by 0.05 e or more.", "A Bader charge is not an oxidation state: in a salt it's usually smaller, and in an alloy it also counts how the atoms share the space.", "Our own script averages the atoms' charges, and gives any maximum of the density on a bond between two like atoms of a non-metal or metalloid to those atoms.", "The remaining notes are on the crystal's structure and ground state.", "The gap in r²SCAN is typically 20 to 30% too narrow, by our tests."], "structure": {"cell": {"a": 5.884, "c": 7.988}, "sites": [["Cs", "1a", 0, 0, 0], ["Cs", "2d", "1/3", "2/3", 0.2899], ["Na", "1b", 0, 0, 0.5], ["Be", "2d", "1/3", "2/3", 0.7242], ["H", "2d", "1/3", "2/3", 0.9059], ["H", "6i", 0.1972, 0.8028, 0.6611]], "relaxed_in": "r²SCAN", "starting_structure": "a calculated one, made by putting other elements into a structure from the Materials Project or the Crystallography Open Database and relaxing it with the learned potential PET-OMat"}, "values": {"mean_charges_e": {"Cs": 0.8, "Na": 0.85, "Be": 1.62, "H": -0.81}, "charges_of_unlike_sites_e": {"Cs1": 0.83, "Cs2": 0.78}, "mean_basin_volumes_Å3": {"Cs": 36.6, "Na": 10.3, "Be": 2.2, "H": 14.4}}, "ground_state": {"method": "r²SCAN", "program": "our DFT code", "energy_above_hull_meV_per_atom": 19, "magnetic_order": "none"}, "run_times": {"this_property": ["Our DFT code, r²SCAN single point with Bader charges (14 atoms, 240 k-points): 11 s on 4 vCPUs (Intel Xeon)."]}}